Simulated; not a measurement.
{"material": "amorphous SiO₂/largely crystalline HfO₂ with an oxide layer of 50% Ca and 50% Dy", "family": "dipole layers between amorphous silica and largely crystalline hafnia", "design": {"dopant": "Ca", "codopant": "Dy", "share": 50}, "added_cations_1e14_per_cm2": {"Ca": 3.63, "Dy": 3.63}, "method": "Learned potentials made this structure. NEP89 quenched the two films, and PET-MAD relaxed them, and then, with every mass set to 25 u, melted the middle of the stack at 5000 K, held it at 3200 K for 4.5 ps, cooled it to 1400 K in 9 ps and then to 100 K, and relaxed it. r²SCAN in our DFT code at 500 eV (PAW, Γ point, dipole correction) then relaxed it for up to 12 steps, towards 0.12 eV/Å. Atoms tagged 0 stayed where the potentials put them, and those tagged 2 moved as one body. The undoped stacks' and crystalline oxides' values were calculated beforehand in our DFT code, with the same PAW files. A threshold shift is the vacuum step of a blank, which is the same stack with a layer of HfO₂, less this stack's. The learned potential is poor for open 4f shells, so it melted Y in place of Dy, and only the DFT relaxation tells the two apart. There Dy is trivalent, with its 4f electrons held in the core, so their levels are left out of the gap.", "check_against_measurements": "This method missed its check: for six elements, differences between mean shifts were 0.32 V off, where 0.25 was allowed and predicting no change gives 0.44. That supports a large change's direction, and not its size. The other quantities are unchecked. No measured shift was compared for Ca. Measured with Dy alone, in other stacks: about −0.25 V from a 1 nm cap, of which an unknown share reached the interface (Van Elshocht et al., Journal of Vacuum Science and Technology B 27, 209, 2009).", "limits": "There is no silicon channel, gate metal or fixed charge, and the layer was put at the interface by hand. The potentials have no explicit long-range electrostatics. PET-MAD's energies favour large dipoles more than r²SCAN's do, so it probably exaggerates differences between layers. The slab's free faces can set its gap. The melt's height is fixed by an assumed volume for each oxide, which the added thickness mostly repeats.", "note": "This is one small glass. Its step scatters from glass to glass by 0.6 to 1.2 V, depending on the layer, so only the mean of many is a prediction. A state's shares are as our DFT code divides it among the atoms, and another division would give other shares.", "caution": "Some of these results are doubtful; see the notes after them.", "zero_of_the_shifts": "The blank only adds HfO₂ to HfO₂, which should shift nothing, yet its vacuum step lies 0.26 ± 0.05 V from that of the stack with no layer, for an unknown cause. So the zero of these shifts is unsure by about that much, and those from the blank were mostly more negative than the measured ones.", "threshold_shift_of_all_cells_V": {"mean": -0.68, "standard_error": 0.082, "cells": 128, "mean_from_the_stack_with_no_layer": -0.415}, "r2SCAN": {"vacuum_step_hafnia_less_silica_eV": 0.619, "slab_gap_eV": 3.585, "highest_filled_state_shares": {"O": 0.95, "Si": 0.0, "Hf": 0.04, "Ca": 0.0, "Dy": 0.0}, "lowest_empty_state_shares": {"O": 0.69, "Si": 0.23, "Hf": 0.0, "Ca": 0.07, "Dy": 0.01}, "threshold_shift_V": -2.007, "largest_force_left_eV_per_angstrom": 0.099, "dopants": {"Ca": {"effective_coordination_number": 4.5, "oxygen_bond_angstrom": 2.323, "share_of_its_oxygens_on_Si": 0.42, "share_of_its_oxygens_on_Hf": 0.63}, "Dy": {"effective_coordination_number": 5.77, "oxygen_bond_angstrom": 2.297, "share_of_its_oxygens_on_Si": 0.33, "share_of_its_oxygens_on_Hf": 0.71}}, "Si_O_Si_bridges": 43, "oxygens_on_one_Si": 10, "O_O_bonds": 0}, "structure_from_the_learned_potentials": {"cell_angstrom": [10.5, 10.5, 29.0], "elements": "O O O Si O O Si Si O O O O O O Si O O Si Si O O O Si O O Si Si Si Si O O O Si Si O O O O O O O O O Si O Si O O O O O O Si Si Si O Si O Si O Si O O Si O Si Si O O O O O O O Hf O O O Hf O O O Hf O O O O Hf Hf Hf O Hf Hf Hf O Hf Hf O Hf O Hf Hf O O O Hf Hf O O O O O Hf O O O Hf O O O Hf Hf O Hf O Hf Hf O O O O O O O O O Hf O O O O O O O O O Ca Ca O O Dy O Dy Ca O Dy Ca O O O O Dy", "tags": "001010111011001110000110000011110101011110001100110011000111111100001100212122211211121222112121112111212212211112122212222121111112221122221212111111111111111111", "positions_angstrom": [[1.993, 1.491, 8.905], [4.124, 2.274, 7.508], [4.128, 9.537, 14.328], [9.264, 4.665, 5.984], [8.93, 8.763, 9.835], [5.684, 2.677, 5.476], [6.156, 9.922, 8.771], [3.053, 3.713, 11.52], [0.016, 9.962, 11.338], [8.797, 4.752, 7.538], [7.08, 9.075, 11.67], [0.628, 5.827, 9.751], [2.145, 7.383, 7.968], [10.11, 0.345, 8.66], [6.771, 5.364, 10.696], [0.504, 7.236, 12.041], [3.28, 3.402, 9.92], [0.971, 0.713, 7.897], [4.201, 2.12, 5.902], [4.209, 0.537, 5.54], [8.827, 8.846, 5.993], [4.416, 3.692, 12.318], [9.482, 10.28, 10.075], [0.707, 1.694, 6.614], [6.186, 9.282, 5.973], [2.077, 8.446, 6.735], [9.853, 7.606, 6.303], [4.667, 9.713, 6.361], [2.006, 3.095, 14.111], [1.962, 8.159, 14.861], [7.47, 4.328, 11.735], [6.668, 4.685, 9.206], [0.854, 7.152, 8.932], [8.945, 3.698, 11.393], [7.365, 2.613, 7.607], [5.419, 5.984, 11.24], [4.688, 10.034, 7.949], [5.935, 0.341, 10.069], [8.372, 3.468, 14.527], [1.486, 8.304, 9.988], [6.38, 0.985, 12.702], [10.065, 7.369, 7.929], [2.804, 2.816, 5.329], [7.881, 3.848, 8.525], [8.324, 0.681, 10.706], [9.474, 2.449, 13.958], [1.689, 9.894, 7.34], [1.978, 3.761, 7.606], [10.086, 4.783, 11.82], [7.84, 6.606, 10.602], [3.549, 8.567, 6.06], [7.71, 10.076, 7.996], [6.899, 0.242, 11.449], [0.765, 5.744, 11.384], [2.926, 2.761, 8.475], [8.186, 3.61, 5.31], [1.425, 3.113, 6.221], [6.26, 8.361, 9.346], [1.018, 8.692, 11.486], [3.713, 7.362, 12.768], [7.55, 8.159, 10.415], [9.352, 2.464, 12.324], [2.878, 9.447, 17.568], [3.052, 8.502, 13.72], [9.304, 6.249, 5.567], [7.235, 2.443, 5.985], [7.643, 9.903, 6.386], [7.726, 0.898, 5.694], [8.863, 3.399, 9.779], [2.304, 5.234, 11.56], [0.268, 4.088, 5.65], [0.856, 7.983, 5.752], [8.327, 4.844, 23.637], [1.85, 4.574, 19.539], [1.783, 3.091, 23.261], [9.324, 1.604, 20.026], [8.325, 1.345, 23.633], [0.312, 10.092, 21.876], [9.698, 8.342, 22.162], [3.96, 1.127, 19.554], [9.385, 9.318, 17.616], [0.31, 3.094, 21.874], [5.717, 6.578, 19.505], [5.394, 4.106, 15.206], [9.659, 4.75, 20.005], [3.034, 10.099, 21.678], [4.363, 8.151, 20.036], [1.784, 10.092, 23.263], [1.784, 6.591, 23.257], [7.034, 6.592, 23.265], [2.709, 4.488, 14.618], [5.793, 1.265, 18.087], [4.45, 8.344, 22.16], [2.576, 9.697, 19.558], [3.078, 8.344, 23.629], [9.292, 10.18, 19.399], [8.83, 6.528, 19.494], [9.509, 8.315, 20.135], [7.03, 3.091, 23.262], [8.635, 3.556, 17.612], [8.137, 3.287, 19.548], [3.768, 5.153, 16.366], [0.635, 1.343, 23.689], [7.423, 5.864, 15.996], [3.078, 4.841, 23.628], [9.698, 1.342, 22.162], [3.243, 3.135, 19.295], [5.887, 8.346, 23.69], [5.56, 3.091, 21.872], [4.224, 3.661, 17.668], [2.082, 5.957, 17.282], [6.752, 1.836, 16.345], [8.199, 7.542, 16.572], [3.036, 6.594, 21.674], [9.744, 6.577, 17.709], [5.562, 6.594, 21.875], [4.445, 1.341, 22.162], [0.637, 4.845, 23.687], [1.645, 7.914, 19.336], [8.286, 10.092, 21.678], [7.033, 10.092, 23.262], [9.696, 4.843, 22.162], [8.328, 8.342, 23.635], [7.264, 3.893, 16.048], [0.637, 8.34, 23.688], [2.755, 6.309, 19.28], [2.422, 0.918, 16.685], [7.436, 0.25, 18.468], [2.76, 1.871, 14.874], [0.86, 10.444, 16.096], [7.182, 5.21, 19.661], [8.284, 6.592, 21.679], [0.312, 6.592, 21.868], [5.886, 4.842, 23.686], [9.532, 8.289, 15.32], [4.482, 6.546, 17.943], [4.449, 4.842, 22.158], [5.884, 1.342, 23.688], [3.031, 3.088, 21.675], [3.076, 1.344, 23.637], [4.37, 5.013, 20.062], [8.282, 3.096, 21.678], [6.279, 2.74, 19.23], [5.564, 10.093, 21.869], [9.256, 0.936, 14.436], [2.109, 9.292, 12.505], [4.061, 7.543, 10.627], [0.356, 4.346, 17.831], [0.421, 3.032, 14.489], [7.247, 7.519, 18.574], [4.667, 8.664, 16.278], [0.848, 10.463, 19.204], [0.872, 8.266, 16.92], [0.221, 9.73, 14.129], [2.024, 2.848, 12.459], [4.797, 5.479, 13.463], [5.069, 1.517, 14.453], [1.893, 2.402, 17.908], [4.474, 6.688, 15.308], [6.824, 9.003, 16.132], [4.48, 0.593, 16.646], [8.274, 0.136, 16.243]]}, "structure_after_r2SCAN": {"cell_angstrom": [10.5, 10.5, 29.0], "elements": "O O O Si O O Si Si O O O O O O Si O O Si Si O O O Si O O Si Si Si Si O O O Si Si O O O O O O O O O Si O Si O O O O O O Si Si Si O Si O Si O Si O O Si O Si Si O O O O O O O Hf O O O Hf O O O Hf O O O O Hf Hf Hf O Hf Hf Hf O Hf Hf O Hf O Hf Hf O O O Hf Hf O O O O O Hf O O O Hf O O O Hf Hf O Hf O Hf Hf O O O O O O O O O Hf O O O O O O O O O Ca Ca O O Dy O Dy Ca O Dy Ca O O O O Dy", "tags": "001010111011001110000110000011110101011110001100110011000111111100001100212122211211121222112121112111212212211112122212222121111112221122221212111111111111111111", "positions_angstrom": [[1.993, 1.491, 8.905], [4.124, 2.274, 7.508], [4.089, 9.478, 14.292], [9.264, 4.665, 5.984], [8.934, 8.744, 9.817], [5.684, 2.677, 5.476], [6.154, 9.906, 8.77], [3.033, 3.693, 11.509], [0.005, 9.965, 11.318], [8.797, 4.752, 7.538], [7.063, 9.018, 11.636], [0.638, 5.824, 9.739], [2.145, 7.383, 7.968], [10.11, 0.345, 8.66], [6.741, 5.355, 10.655], [0.48, 7.232, 12.004], [3.282, 3.41, 9.903], [0.971, 0.713, 7.897], [4.201, 2.12, 5.902], [4.209, 0.537, 5.54], [8.827, 8.846, 5.993], [4.406, 3.689, 12.28], [9.466, 10.268, 10.068], [0.707, 1.694, 6.614], [6.186, 9.282, 5.973], [2.077, 8.446, 6.735], [9.853, 7.606, 6.303], [4.667, 9.713, 6.361], [1.948, 3.04, 14.058], [1.881, 8.13, 14.795], [7.423, 4.312, 11.694], [6.646, 4.677, 9.165], [0.854, 7.152, 8.932], [8.909, 3.7, 11.376], [7.365, 2.613, 7.607], [5.404, 6.015, 11.182], [4.688, 10.034, 7.949], [5.898, 0.288, 10.082], [8.303, 3.433, 14.43], [1.458, 8.318, 9.964], [6.358, 0.916, 12.71], [10.065, 7.369, 7.929], [2.804, 2.816, 5.329], [7.881, 3.848, 8.525], [8.282, 0.64, 10.683], [9.417, 2.414, 13.89], [1.689, 9.894, 7.34], [1.978, 3.761, 7.606], [10.028, 4.802, 11.796], [7.841, 6.57, 10.547], [3.549, 8.567, 6.06], [7.71, 10.076, 7.996], [6.877, 0.19, 11.45], [0.739, 5.73, 11.378], [2.926, 2.761, 8.475], [8.186, 3.61, 5.31], [1.425, 3.113, 6.221], [6.277, 8.334, 9.295], [0.999, 8.688, 11.469], [3.66, 7.329, 12.708], [7.555, 8.121, 10.376], [9.326, 2.441, 12.254], [2.81, 9.392, 17.48], [3.009, 8.448, 13.694], [9.304, 6.249, 5.567], [7.235, 2.443, 5.985], [7.643, 9.903, 6.386], [7.726, 0.898, 5.694], [8.855, 3.396, 9.761], [2.257, 5.19, 11.562], [0.268, 4.088, 5.65], [0.856, 7.983, 5.752], [8.256, 4.801, 23.522], [1.792, 4.558, 19.454], [1.712, 3.048, 23.146], [9.26, 1.564, 19.903], [8.254, 1.302, 23.518], [0.241, 10.05, 21.761], [9.627, 8.299, 22.048], [3.898, 1.082, 19.438], [9.287, 9.263, 17.522], [0.239, 3.051, 21.759], [5.655, 6.533, 19.405], [5.334, 4.096, 15.146], [9.588, 4.708, 19.881], [2.964, 10.056, 21.563], [4.27, 8.102, 19.918], [1.713, 10.049, 23.148], [1.713, 6.548, 23.142], [6.964, 6.549, 23.15], [2.645, 4.43, 14.555], [5.714, 1.233, 18.0], [4.379, 8.301, 22.045], [2.498, 9.65, 19.478], [3.007, 8.301, 23.514], [9.217, 10.135, 19.294], [8.756, 6.491, 19.382], [9.434, 8.274, 20.02], [6.96, 3.049, 23.147], [8.573, 3.513, 17.499], [8.07, 3.241, 19.445], [3.691, 5.136, 16.291], [0.564, 1.3, 23.574], [7.374, 5.83, 15.836], [3.007, 4.799, 23.513], [9.627, 1.299, 22.047], [3.168, 3.111, 19.215], [5.816, 8.303, 23.575], [5.489, 3.048, 21.757], [4.125, 3.632, 17.571], [2.013, 5.955, 17.198], [6.679, 1.801, 16.244], [8.145, 7.504, 16.449], [2.965, 6.551, 21.559], [9.676, 6.549, 17.598], [5.491, 6.551, 21.76], [4.374, 1.299, 22.047], [0.566, 4.802, 23.572], [1.564, 7.874, 19.263], [8.215, 10.05, 21.564], [6.962, 10.05, 23.147], [9.625, 4.8, 22.047], [8.257, 8.299, 23.52], [7.21, 3.859, 15.962], [0.566, 8.297, 23.573], [2.695, 6.287, 19.198], [2.336, 0.871, 16.656], [7.353, 0.219, 18.368], [2.669, 1.803, 14.826], [0.769, 10.42, 16.06], [7.116, 5.164, 19.544], [8.213, 6.55, 21.564], [0.241, 6.549, 21.753], [5.815, 4.799, 23.572], [9.463, 8.29, 15.217], [4.433, 6.504, 17.834], [4.378, 4.799, 22.043], [5.813, 1.299, 23.573], [2.96, 3.045, 21.56], [3.006, 1.301, 23.523], [4.307, 4.972, 19.945], [8.211, 3.053, 21.563], [6.207, 2.712, 19.12], [5.493, 10.05, 21.754], [9.202, 0.901, 14.35], [2.101, 9.28, 12.468], [4.087, 7.634, 10.625], [0.301, 4.317, 17.754], [0.358, 3.004, 14.413], [7.173, 7.465, 18.449], [4.616, 8.621, 16.246], [0.785, 10.414, 19.061], [0.796, 8.227, 16.869], [0.2, 9.722, 14.091], [2.013, 2.785, 12.409], [4.816, 5.475, 13.423], [5.006, 1.469, 14.442], [1.809, 2.381, 17.837], [4.378, 6.683, 15.212], [6.761, 8.967, 16.017], [4.402, 0.552, 16.566], [8.197, 0.089, 16.15]]}, "notes_on_the_results": {"known_limit": "Where our DFT code holds a lanthanide's 4f shell in the core, it uses pslibrary's PAW files with an added f projector. That projector was set by agreement with VASP, so a repeat in VASP isn't wholly independent. "}, "run_times": ["melt and quench of 2 cells with the learned potential PET-MAD, 64 runs (162 atoms): 2,986 to 5,353 s each on 4 vCPUs (AMD EPYC, Intel Xeon).", "r²SCAN relaxation in our DFT code, 128 runs (162 atoms): 137 to 1,012 s each on 16 vCPUs (AMD EPYC, Intel Xeon).", "HSE06 single point in our DFT code, 4 runs (162 atoms): 480 to 729 s each on 16 vCPUs (AMD EPYC)."]}